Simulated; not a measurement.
{"formula": "MnGaF5·2H2O", "space_group": "Imma", "property": "effective masses", "method": {"name": "r²SCAN+U without spin–orbit coupling or phonons, as the bare bands' conductivity masses, averaged over each edge's carriers at 300 K", "program": "The DFT code and BoltzTraP2 26.3.1"}, "notes": ["A carrier's mass is the harmonic mean over directions.", "The distance to the next band is the least at one k-point, among the states within 0.1 eV of the edge.", "The moments are held in their order, which a real crystal may have lost at 300 K. Another order, even of nearly the same energy, can halve or double a heavy mass.", "Values are capped at 50 mₑ. A heavier mass is only rough, and the interpolation's noise can make it far too light.", "These masses can depend strongly on the U, and with the same U two codes differed by a quarter in one of our tests. Real carriers in such a crystal may hop as small polarons, which are left out.", "Coordinates of k are in the reciprocal axes of the conventional cell.", "The remaining notes are on the crystal's structure and ground state.", "In our tests on five chlorides and bromides, the gap in r²SCAN with a U was up to 1.5 eV too narrow. We have tested no fluoride, whose gap may be several eV too narrow.", "r²SCAN+U can choose the wrong magnetic order, or give one to a crystal that really has none."], "caution": "Some of these results are doubtful; see the notes after them.", "values": {"electron_mass_mₑ": 0.54, "electron_masses_by_direction_mₑ": {"along a": 0.51, "along b": 0.55, "along c": 0.57}, "electron_density_of_states_mass_mₑ": 0.54, "effective_density_of_conduction_states_at_300_K_per_cm3": 9.9e+18, "conduction_bottom_at": "Γ", "distance_to_the_next_conduction_band_of_its_spin_eV": 1.82, "hole_mass_mₑ": "over 50", "hole_masses_by_direction_mₑ": {"along a": "over 50", "along b": "over 50", "along c": "over 50"}, "hole_density_of_states_mass_mₑ": 32, "effective_density_of_valence_states_at_300_K_per_cm3": 4.6e+21, "valence_top_at": "zone-boundary point k = (0.5, 0.5, 0)", "distance_to_the_next_valence_band_of_its_spin_eV": 0.18}, "structure": {"cell": {"a": 7.515, "b": 10.771, "c": 6.6}, "sites": [["Mn", "4a", 0, 0, 0], ["Ga", "4c", 0.25, 0.25, 0.25], ["O", "8h", 0, 0.072, 0.6971], ["H", "16j", 0.1031, 0.0928, 0.6149], ["F", "4e", 0, 0.25, 0.3152], ["F", "16j", 0.2145, 0.1263, 0.0535]], "relaxed_in": "r²SCAN+U (U = 1.7 eV on Mn)", "starting_structure": "a calculated one from the Materials Project"}, "ground_state": {"method": "r²SCAN+U", "program": "dft", "energy_above_hull_meV_per_atom": 0, "magnetic_order": "antiferromagnetic"}, "notes_on_the_results": {"notes": ["Holes, whose edge lies at the zone-boundary point k = (0.5, 0.5, 0): 59 mₑ along a, 160 along b and 220 along c, with a harmonic mean of 110. Their density-of-states mass, with all bands and valleys, is 32.2 mₑ. At the edge's own wavevector, the next band of its spin lies 0.29 eV lower. Among the states within 0.1 eV of the edge, that vertical distance falls to about 0.18 eV."], "on_the_method": {"known_error": "We have no test on magnets or on bands as narrow as its holes', whose masses depend strongly on the functional and the U, and whose real carriers often hop as small polarons."}}, "run_times": {"this_property": ["r²SCAN+U single point with band energies, 6 runs (26 atoms, 144 k-points, spin-polarised): from 15 s (bands at 1 k-point) to 57 s (bands at 320 k-points) on 16 vCPUs (AMD EPYC), summing to 3.0 min.", "BoltzTraP2, band interpolation and Boltzmann transport (26 atoms, 6 bands, 279 irreducible k-points): 4 s on 4 vCPUs (AMD EPYC).", "Together these used 49 vCPU-minutes."]}}